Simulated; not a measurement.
{"property": "capture of carriers at a defect's level", "host": "β-Ga₂O₃", "formula": "Ga2O3", "space_group": "C2/m", "defect": "Ca on a site of Ga next to Mg on a site of Ga", "symbol": "Ca_Ga–Mg_Ga", "level": "(0/-1)", "lies_on": "site 1 of Ga's 2 kinds (4 O at a mean 1.84 Å in the crystal) and site 2 of Ga's 2 kinds (6 O at a mean 2.00 Å in the crystal)", "method": "Every value is calculated by DFT, and not measured, in our plane-wave PAW DFT code. Each is under its method's name: the screened hybrid HSE06; DD-r²SCAN, which is r²SCAN with a share of 1/ε∞ = 0.265 of unscreened exact exchange; the middle-range hybrid HISS; or plain r²SCAN, whose gap is too narrow. The cell has 170 sites, on r²SCAN's lattice, with one mean-value k-point and smooth cutoffs centred on 510 eV (HSE06 and HISS) and 540 eV (DD-r²SCAN and r²SCAN). Each charge's start came from a search of many sites, shapes and spins in r²SCAN and HSE06, on an earlier build. HSE06 relaxed those starts. To find two states that a downhill path joins, one charge's structure is then given the other charge and relaxed. Each method relaxed both states at those spins, and followed each along the line through the minima, with closed shells kept unpolarised. Lower electronic states were searched for at both minima's structures, and not at the other points. The points take a looser SCF tolerance than the default, which moved a test's energy by under 0.2 meV. Where the carrier leaves its orbital on the defect, the difference of the two curves is extended as a straight line. Levels have Kumagai and Oba's correction (Phys. Rev. B 89, 195205), and count from that method's own band edges. The ions beyond the cell are added, as a second vibration that a point charge displaces, to the relaxation energies, Huang–Rhys factors, light, barriers and cross-sections. Cross-sections follow Alkauskas, Yan and Van de Walle (Phys. Rev. B 90, 075202), on each method's anharmonic curves. All take HSE06's electron–phonon coupling with the bands within 26 meV of the edge, uncorrected for the cell's charge, and a point charge's Sommerfeld factor at HSE06's harmonic mean mass. That analysis is by our own code. There is no spin–orbit coupling, dispersion term, vibrational entropy or narrowing of the gap by vibrations.", "lab_check": {"result": "This kind missed most of the marks that were set before it was compared with measurements. Only its levels passed. The figures are HSE06's, mostly for Si, Ge and GaN, and no gate oxide or silicon nitride was checked.", "levels": "Passed in HSE06 and DD-r²SCAN, and missed in the other two. 55 of 57 were found, and missed by 0.13 eV on average (10% of the gap), and by up to 0.67. DD-r²SCAN's missed by 0.13, HISS's by 0.18 and r²SCAN's by 0.28. Differences within a host missed by 0.14 eV, which is 90% of their mean size, though those over 0.2 eV had the right sign in 93% of pairs. The only three in oxides (Ga₂O₃ and ZnO) were all about 0.4 eV too shallow (34 to 71% of their depth). HSE06's gaps of GaN and AlN are 8% too narrow, and the other hybrids' 5 to 16% too wide. Oxides' gaps may be further off.", "relaxation_energies": "Missed. 20 were too large by 0.17 eV on average (53% of the measured mean), as an offset and not a factor, and the other hybrids' were larger still. In GaN about 0.07 eV of that comes from how the measured ones are defined. Changes within a host were good to 28%, and those over 0.1 eV had the right sign in 96% of pairs. Ten phonon energies were 37% too low, largely as they leave out the ions beyond the cell.", "light": "Missed. All 16 energies were too low, by 0.45 eV on average (17%; DD-r²SCAN's missed by 12% and HISS's by 11%) and by up to 1.3 in ZnO, though changes over 0.2 eV within a host all had the right sign. Ten widths in GaN were within 11% on average, but their order was unreliable.", "cross_sections": "Missed badly. 30 of 44 got a value. The 16 that release under three times their relaxation energy were off by a median factor of 10, and by up to 10⁵. The other 14 were off by a median factor of about 6,000, and by up to 10¹⁰ or more, nearly all too low, as were all 7 at attractive centres.", "barriers": "Missed. The cross-sections' own had a value for only 11, which missed by 0.02 eV on average, or as much as their size. Of the 16 classical barriers on the curves, 8 were under 0.1 eV, and the rest were 0.12 to 2.3 eV. So a high barrier or a small cross-section here doesn't show that the real capture is slow."}, "known_error": "A random sample, of 69 levels of 25 defects, was repeated in HSE06 in a cell about twice as large, at one k-point. In gaps over 2 eV the levels moved by 0.3% of the gap on average, the relaxation energies by 1.5% of their mean and the barriers by 5% of theirs. In narrower gaps those were 1.3%, 7% and 27%, the last mostly in a few cases. Cross-sections typically moved under twofold, but at worst by over 10⁵ (in Ge). By the later, fuller set of those repeats, about one in nine distances between the minima, and one in seven Huang–Rhys factors, moved by 10% or more. Searching 26 crossings in all coordinates changed their barriers by about 20% of their mean, and lowered 5 by over 0.1 eV. In a small cell, VASP's HSE06 repeated 172 sums of the two relaxation energies to 0.3% of their mean in the wider gaps, and to 0.5% in the narrower. In one more it ended in another electronic state, and was 55% higher. A barrier that rests on an extended curve is rough. Searching 61 defects again, with three times the random moves, found a lower state at 7 of their 183 stable charges (4%).", "definitions": "Q is the mass-weighted distance along the straight line from the higher charge's minimum (x = 0) to the lower's (x = 1). A charge's relaxation energy is its energy at the other's structure above its own minimum. Its phonon energy is from the cell's curvature along Q about that minimum, and its Huang–Rhys factor counts the phonons in its relaxation. A barrier on the curves is the least classical energy at which the two states meet, with the carrier at its band's edge. Tunnelling or a crossing off the line can make a real activation energy far lower, and a repulsive centre's field adds to it. Marcus's is (released − λ)²/4λ, for the mean relaxation energy λ, where the two are within twofold. A capture is inverted if it releases more than the final charge's relaxation energy. Light's energies are vertical ones, between the level and that band's edge. They're given where they lie in the gap and both charges keep the carrier on the defect, and don't show that it glows. A width is at half height, for a Gaussian. It takes one vibration along the line for all those in the cell, and so is narrower than they would give wherever soft and stiff ones both take part. A cross-section is for direct capture by many phonons alone, into one final structure, and is the coefficient over √(3kT/m), with the density-of-states mass. It leaves out capture through excited or hydrogen-like states, other vibrations, Auger capture and light, so a real one can be far larger. The carrier is taken to be in its band, though many oxides trap holes by themselves. A host's atom between the sites, with an empty site beside it, has sometimes just swung aside by about 1 Å, with its bonds whole. A small v is a vacancy.", "notes_with_values_in_HSE06_unless_they_name_another_method": ["In this host HSE06 traps a hole with no defect, about 0.24 eV from its band's edge. So a defect binds one only by as much as its level is deeper than that.", "Some of these results are doubtful; see the notes after them."], "band_gap_eV": {"HSE06": 4.21, "DD-r²SCAN": 5.54, "HISS": 5.39, "r²SCAN": 3.02}, "level_above_valence_band_eV": {"HSE06": 1.1, "DD-r²SCAN": 1.48, "HISS": 1.61, "r²SCAN": -0.01}, "distance_between_the_minima_u½Å": {"HSE06": 4.73, "DD-r²SCAN": 5.03, "HISS": 5.14, "r²SCAN": 4.36}, "longest_move_of_an_atom_Å": {"HSE06": 0.71, "DD-r²SCAN": 0.76, "HISS": 0.77, "r²SCAN": 0.66}, "part_of_each_relaxation_energy_from_ions_beyond_the_cell_eV": 0.3, "states": [{"charge": 0, "net_spin_μB": 0, "structure_in_HSE06": "One Mg lies on a 4-fold site of Ga, with 4 O at 1.89 to 2.11 Å. One Ca lies on a 6-fold site of Ga, with 6 O at 2.17 to 2.33 Å. Those two atoms are 3.54 Å apart. Of the host's other atoms, these have drawn together: O–O from 2.81 to 1.46 Å.", "relaxation_is_a_rough_one_from_an_extended_curve_in": "r²SCAN", "relaxation_energy_eV": {"HSE06": 2.04, "DD-r²SCAN": 2.46, "HISS": 3.04, "r²SCAN": 0.61}, "phonon_energy_meV": {"HSE06": 83, "DD-r²SCAN": 85, "HISS": 90, "r²SCAN": 74}, "Huang_Rhys_factor": {"HSE06": 25.0, "DD-r²SCAN": 29.0, "HISS": 34.0, "r²SCAN": 7.9}}, {"charge": -1, "net_spin_μB": 1, "structure_in_HSE06": "One Mg lies on a 4-fold site of Ga, with 4 O at 1.88 to 1.96 Å. One Ca lies on a 6-fold site of Ga, with 6 O at 2.18 to 2.32 Å. Those two atoms are 3.60 Å apart.", "relaxation_is_a_rough_one_from_an_extended_curve_in": "HSE06, DD-r²SCAN, HISS and r²SCAN", "relaxation_energy_eV": {"HSE06": 4.17, "DD-r²SCAN": 4.54, "HISS": 4.79, "r²SCAN": 3.77}, "phonon_energy_meV": {"HSE06": 24, "DD-r²SCAN": 27, "HISS": 27, "r²SCAN": 24}, "Huang_Rhys_factor": {"HSE06": 160.0, "DD-r²SCAN": 160.0, "HISS": 170.0, "r²SCAN": 150.0}}], "electron_capture": {"reaction": "Ca_Ga–Mg_Ga(0) + e⁻ → Ca_Ga–Mg_Ga(-1)", "centre": "neutral", "energy_released_eV": {"HSE06": 3.11, "DD-r²SCAN": 4.06, "HISS": 3.78, "r²SCAN": 3.03}, "barrier_rests_on_an_extended_curve_in": "HSE06, DD-r²SCAN, HISS and r²SCAN", "barrier_on_the_curves_eV": {"HSE06": 0.09, "DD-r²SCAN": 0.02, "HISS": 0.08, "r²SCAN": 0.05}, "Marcus's_barrier_eV": {"DD-r²SCAN": 0.02, "HISS": 0.0}, "no_cross_section": "No usable electron–phonon coupling was obtained."}, "hole_capture": {"reaction": "Ca_Ga–Mg_Ga(-1) + h⁺ → Ca_Ga–Mg_Ga(0)", "centre": "attractive", "energy_released_eV": {"HSE06": 1.1, "DD-r²SCAN": 1.48, "HISS": 1.61, "r²SCAN": -0.01}, "barrier_rests_on_an_extended_curve_in": "r²SCAN", "Marcus's_barrier_eV": {"DD-r²SCAN": 0.29, "HISS": 0.34}, "no_cross_section": "No usable electron–phonon coupling was obtained."}, "agreement_between_methods": {"the_level_lies": {"in the gap's lower half": "HSE06, DD-r²SCAN and HISS", "outside the gap": "r²SCAN"}, "the_lower_barrier_on_the_curves_is": {"the electron's": "HSE06, DD-r²SCAN, HISS and r²SCAN"}, "the_electron's_capture_is": {"not inverted": "HSE06, DD-r²SCAN, HISS and r²SCAN"}, "the_hole's_capture_is": {"not inverted": "HSE06, DD-r²SCAN, HISS and r²SCAN"}, "range_of_λ_among_the_hybrids_as_percent_of_its_mean": 23}, "atoms_in_HSE06": {"orbital_that_takes_the_carrier": "By Löwdin's projections at x = 0.5 and one k-point, which can make like atoms differ, it has 44% on O4 (mostly p) and 33% on O10 (mostly p), and 2% on the half of the atoms that is furthest from the defect.", "bonds_and_near_distances_that_change_most_Å_from_0_to_-1": ["O4–O10 1.459 → 2.563", "Ga2–O10 2.272 → 2.001", "Ga3–O10 2.089 → 1.869", "Ga4–O10 2.054 → 1.866", "Ga1–O4 2.010 → 1.860", "O4–Mg1 2.111 → 1.963"], "columns": "atom | place at x = 0, in Å from the defect's middle | move to x = 1, in Å | moments at x = 0 and 1, in μB | Bader charges likewise", "nearest_atoms": ["Mg1 | -1.56 -0.80 -0.20 | -0.07 -0.06 -0.08 | 0.00 0.01 | 1.74 1.74", "Ca1 | 1.56 0.80 0.20 | -0.05 0.00 0.07 | 0.00 0.01 | 1.58 1.58", "O1 | -1.83 -0.69 -2.06 | -0.06 -0.01 -0.07 | 0.00 0.02 | -1.44 -1.43", "O2 | -0.38 -2.27 0.06 | -0.02 -0.01 0.00 | 0.00 0.00 | -1.43 -1.43", "O3 | -2.89 -0.68 1.17 | 0.04 -0.03 0.01 | 0.00 0.00 | -1.42 -1.42", "O4 | -0.69 0.87 0.75 | -0.04 -0.01 -0.71 | 0.00 0.77 | -0.76 -0.88", "O5 | 1.99 -1.00 -0.93 | -0.01 0.02 0.02 | 0.00 0.00 | -1.37 -1.37", "O6 | 1.96 2.62 -0.92 | -0.01 -0.02 0.02 | 0.00 0.00 | -1.37 -1.37", "O7 | 3.58 0.81 1.15 | -0.02 0.00 0.02 | 0.00 0.00 | -1.36 -1.37", "O8 | 1.40 -0.85 1.80 | -0.03 -0.02 0.05 | 0.00 0.00 | -1.35 -1.36", "O9 | 1.41 2.50 1.79 | -0.04 0.01 0.04 | 0.00 0.00 | -1.35 -1.36", "O10 | -0.87 0.86 2.19 | -0.07 -0.04 0.39 | 0.00 0.11 | -0.73 -1.29", "Ga1 | -1.55 2.44 -0.16 | -0.04 0.03 -0.12 | 0.00 0.01 | 1.95 1.97", "Ga2 | -3.12 0.80 2.45 | 0.19 0.00 0.01 | 0.00 0.00 | 2.03 2.05", "Ga3 | 0.09 -0.81 3.02 | -0.09 0.08 0.04 | 0.00 0.00 | 1.95 1.97", "Ga4 | 0.10 2.46 3.03 | -0.10 -0.10 0.02 | 0.00 0.00 | 1.96 1.97"]}, "curves_in_HSE06": {"columns": "x | Q in u½Å | the cell's energy in eV above its own minimum, of Ca_Ga–Mg_Ga(0) | of Ca_Ga–Mg_Ga(-1). Brackets mark a point that the curve leaves out, as one charge's electrons are changing their state there or before it, and a dash one that wasn't obtained.", "points": ["-0.29 | -1.39 | 2.667 | (6.481)", "-0.23 | -1.11 | 1.451 | (5.263)", "-0.17 | -0.79 | 0.624 | (4.433)", "-0.12 | -0.58 | 0.303 | (4.107)", "0.00 | 0.00 | 0.000 | (3.691)", "0.17 | 0.79 | 0.314 | 2.197", "0.33 | 1.58 | 0.901 | 1.073", "0.50 | 2.36 | 1.394 | 0.476", "0.67 | 3.15 | 1.622 | 0.179", "0.83 | 3.94 | 1.702 | 0.041", "1.00 | 4.73 | 1.745 | 0.000", "1.31 | 6.17 | (1.930) | 0.153", "1.59 | 7.52 | (2.390) | 0.641", "1.85 | 8.72 | – | 1.423", "2.11 | 9.96 | – | 2.610"]}, "host_crystal": {"primitive_cell_Å": ["0.0000 3.0398 0.0000", "-1.3888 0.0000 5.6410", "6.1283 -1.5199 0.0022"], "supercell_matrix": [[-2, -2, -1], [-4, 1, 0], [1, -1, -2]], "nearest_image_Å": 12.6, "means_over_directions_in_r²SCAN": {"optical_permittivity": 3.78, "static_permittivity": 11.0, "mean_longitudinal_optical_phonon_meV": 80}, "masses_of_one_band_and_valley_in_HSE06": {"electron": {"density_of_states": 0.27, "harmonic_mean": 0.27}, "hole": {"density_of_states": 3.7, "harmonic_mean": 3.6}}}, "notes_on_the_results": {"notes_with_values_in_HSE06_unless_they_name_another_method": ["In r²SCAN the search's lowest Ca_Ga–Mg_Ga(0) had a net spin of 2 μB, but that method's values here are at HSE06's spin.", "At the other charge's structure Ca_Ga–Mg_Ga(0) has a lower electronic state than the one whose values are given: by 0.95 eV in HSE06 (net spin 2 μB), 1.42 eV in DD-r²SCAN (net spin 2 μB) and 1.58 eV in HISS (net spin 2 μB).", "This Ca_Ga–Mg_Ga(-1) lies 0.07 eV above the lowest that was found at that charge, which lies on site 2 of Ga's 2 kinds (6 O at a mean 2.00 Å in the crystal) and site 2 of Ga's 2 kinds (6 O at a mean 2.00 Å in the crystal). The level between the two charges' lowest states, which needs a change of site, is at 1.03 eV from the valence band's edge.", "In the search for starts this pair at -1 lay above its separated parts at every Fermi level, so there it isn't bound, and would last only while they can't move.", "In HSE06, DD-r²SCAN and HISS an atom moves by over 0.6 Å, so one straight vibration describes the change only roughly.", "In r²SCAN the level lies outside the gap, so one of the two charges would give up its carrier to a band.", "In r²SCAN a curve has a hump between the minima, so the straight line is a poor path, and its barriers, phonon energies and cross-sections may be far off."]}, "run_times": ["HSE06 relaxation and search for lower electronic states in our DFT code, 4 runs (170 atoms): 22 to 127 s each on one H100.", "HSE06 in our DFT code: both charges' relaxations, the points of both curves, and the searches for lower electronic states (170 atoms): 378 s on one H100.", "HSE06 relaxation of the perfect supercell, and band edges in the primitive cell, in our DFT code (170 atoms): 19 s on one H200.", "DD-r²SCAN in our DFT code: both charges' relaxations, the points of both curves, and the searches for lower electronic states (170 atoms): 388 s on one H100.", "DD-r²SCAN relaxation of the perfect supercell, and band edges in the primitive cell, in our DFT code (170 atoms): 17 s on one H200.", "HISS in our DFT code: both charges' relaxations, the points of both curves, and the searches for lower electronic states (170 atoms): 356 s on one H100.", "HISS relaxation of the perfect supercell, and band edges in the primitive cell, in our DFT code (170 atoms): 51 s on one H200.", "r²SCAN in our DFT code: both charges' relaxations, the points of both curves, and the searches for lower electronic states (170 atoms): 1,283 s on 32 vCPUs (AMD EPYC 9755).", "r²SCAN relaxation of the perfect supercell, and band edges in the primitive cell, in our DFT code (170 atoms): 20 s on 32 vCPUs (AMD EPYC)."]}